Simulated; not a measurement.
{"property": "formation energy and charge levels of a defect in a 2D semiconductor or insulator", "host": "monolayer MoSSe (Janus 2H)", "formula": "MoSSe", "defect": "P on a site of S", "symbol": "P_S", "series": ["Atoms on a site of S, in monolayer MoSSe, with what is put in changing", "Monolayers with P on the site of an anion, with the host changing"], "method": "Plane-wave PAW DFT in our DFT code, on a free-standing monolayer that repeats only in its plane, with no symmetry and no vibrations. r²SCAN+rVV10 made 53 rough relaxations in a cell of 48 sites at one k-point, from different sites, remade bonds, random moves and net spins, and from the lowest neutral shapes among 120 relaxations in the learned potential PET-MAD and in another. r²SCAN+rVV10 relaxed the lowest few at each charge in the main cell of 108 sites at Γ, and HSE06, which has no dispersion here, relaxed the lowest few of those, and each charge's shape at the next. r²SCAN+rVV10 also tried HSE06's lowest. rev-vdW-DF2 relaxed only r²SCAN+rVV10's lowest, or failing that HSE06's. Each of these three functionals has its own lattice, which is held. Forces were brought under 0.025 eV/Å. The charges from −2 to +2 were tried. The screened hybrid is a single point on HSE06's structure. It is r²SCAN with a share of exact exchange that follows the sheet's calculated screening, from 6% at short range to 100% at long range. Spin–orbit coupling is only in the values that name it, which are single points with any moment along the normal. Each listed charge's lowest state in the main cell was tested by our DFT code's search for lower electronic states. A charged cell is corrected to a lone defect by our own form of the dielectric-slab correction (after Komsa and others, Phys. Rev. X 4, 031044), with r²SCAN+rVV10's static polarisabilities and the far atoms' potentials.", "lab_check_and_known_error": "This kind missed its lab check for levels, sites and ionisation energies, and passed it for the type of doping. The levels were measured by tunnelling in Mo and W dichalcogenides on substrates, while these sheets are free, and are themselves uncertain by 0.1 to 0.35 eV. With spin–orbit shifts added, HSE06's one-electron levels missed 21 measured depths by 0.30 eV on average (14% of the gap, against a mark of 10%), mostly by being shallower, and ordered 87% of clearly different pairs rightly. Its charge transition levels missed 12 by 0.29 eV (15%), the screened hybrid's by 0.27 (14%), and both ordered only 55% rightly. HSE06 had the measured type of doping in 24 of 26 cases, and the site, shape or spin in 10 of 14, some of them measured on thicker crystals, and two hosts' ionisation energies missed by 3% on average. Before doubtful measurements were set aside those were 25 of 29, 10 of 15 and, for three hosts, 6%. No formation energy was checked against a measurement. In r²SCAN+rVV10, and mostly in Mo and W dichalcogenides, a cell about twice as large moved formation energies and levels by 0.02 eV on average (under 1% of the mean energy or gap), though a shallow carrier's can move by 0.2. In that functional VASP repeated 49 formation energies to 0.02 eV on average (0.7% of their mean size), and 99 levels to under 0.01 eV (0.3% of the gap). In 59 cases from across this kind, a search with three times the starts found an HSE06 state that was over 0.1 eV lower (4% of a typical gap) at 10 of 195 charges, by up to 0.85 eV, though at none in a Mo or W dichalcogenide.", "definitions": "A defect counts as named while its guests stay near their sites and no other atom leaves its own by most of a bond. Other defects of the same atoms, such as swaps, weren't searched in full. Charge transition levels are thermodynamic, between the lowest shapes and spins found at each charge, and include the weakly screened energy of charging a sheet in vacuum. Of the band gaps, only the screened hybrid's and G₀W₀'s have that energy too, so a level just beyond another method's edge (a negative depth) can be inside a free sheet's gap. The screened hybrid's depths can be a few tenths of an eV too large, as its gap is mostly wider than G₀W₀'s and lacks spin–orbit coupling. A substrate or a dielectric would narrow the gap, and make donors and acceptors shallower. A carrier spreads over the cell if its mean weight on the outer half of the atoms is over 60% of that on all. A charge that is only such a carrier isn't counted, and a method that doesn't hold a charge has no value for its levels. A defect that is positive at mid-gap acts as a donor, and one that is negative as an acceptor, while a neutral one may still be a deep trap. There two charges are given where a level lies within 0.1 eV, and a neutral defect's spread carrier counts as given up. The screening length is 2π times the in-plane polarisability. One-electron levels are Kohn–Sham eigenvalues above that method's valence band, aligned by the far atoms with no charge correction. They're among the ten bands on either side of the last filled one, less those that spread over the cell. Without spin or spin–orbit coupling each holds two electrons. HSE06's solid reservoirs have r²SCAN+rVV10's cells, which are scaled to its own minimum unless they hold layers, chains or molecules. In a limit that is rich in one of the host's elements, the monolayer sets the other's, and no further compound is considered. A method in which the monolayer is unstable against its elements has no such limits. Heights count from the bent sheet, and nearest atoms are in Å from the defect's middle, with z along the normal. Moments are Hirshfeld's. A small v is a vacancy.", "notes": ["At the charge +2, r²SCAN+rVV10 didn't hold a further hole at the defect.", "At the charge -2, r²SCAN+rVV10 didn't hold a further electron at the defect.", "In the screened hybrid the charge +1 is stable over less than 0.15 eV, which is within the method's error."], "host_values": {"vacuum": "Energies count from the mean of the two faces' vacuum levels. In HSE06 that of the S face, at positive z, lies 0.78 eV above the Se face's.", "lattice_constants_Å": {"HSE06": [3.215], "r²SCAN+rVV10": [3.237], "rev-vdW-DF2": [3.236]}, "bonds_in_HSE06_Å": {"Mo–S": [2.4], "Mo–Se": [2.5]}, "band_gap_eV": {"HSE06": 2.1, "screened hybrid": 2.59, "r²SCAN+rVV10": 1.67, "rev-vdW-DF2": 1.61, "r²SCAN+rVV10 with spin–orbit coupling": 1.6, "G₀W₀ from r²SCAN, on HSE06's structure": 2.33}, "valence_band_from_the_vacuum_eV": {"HSE06": -6.07, "screened hybrid": -6.33, "r²SCAN+rVV10": -5.88, "rev-vdW-DF2": -5.86, "r²SCAN+rVV10 with spin–orbit coupling": -5.82}, "static_screening_length_in_r²SCAN+rVV10_Å": 46.3, "formation_energy_eV_per_formula_unit": {"HSE06": -2.58, "r²SCAN+rVV10": -2.38, "rev-vdW-DF2": -2.23}}, "formation_energy_when_neutral_eV": {"from black P and α-S": {"HSE06": 1.93, "r²SCAN+rVV10": 1.93, "rev-vdW-DF2": 1.88}}, "charge_with_the_Fermi_level_at_mid_gap": {"HSE06": "-1", "screened hybrid": "-1", "r²SCAN+rVV10": "-1", "rev-vdW-DF2": "-1"}, "charges_stable_within_the_gap": {"HSE06": [0, -1], "screened hybrid": [1, 0, -1]}, "charge_transition_levels": [{"transition": "(+1/0)", "from_the_vacuum_eV": {"HSE06": -6.28, "screened hybrid": -6.26, "r²SCAN+rVV10": -6.15, "rev-vdW-DF2": -6.13, "r²SCAN+rVV10 with spin–orbit coupling": -6.15}, "above_the_valence_band_eV": {"HSE06": -0.21, "screened hybrid": 0.07, "r²SCAN+rVV10": -0.27, "rev-vdW-DF2": -0.27, "r²SCAN+rVV10 with spin–orbit coupling": -0.33}, "below_the_conduction_band_eV": {"HSE06": 2.32, "screened hybrid": 2.52, "r²SCAN+rVV10": 1.94, "rev-vdW-DF2": 1.88, "r²SCAN+rVV10 with spin–orbit coupling": 1.93}}, {"transition": "(0/-1)", "from_the_vacuum_eV": {"HSE06": -5.2, "screened hybrid": -5.2, "r²SCAN+rVV10": -5.17, "rev-vdW-DF2": -5.22, "r²SCAN+rVV10 with spin–orbit coupling": -5.16}, "above_the_valence_band_eV": {"HSE06": 0.87, "screened hybrid": 1.14, "r²SCAN+rVV10": 0.71, "rev-vdW-DF2": 0.64, "r²SCAN+rVV10 with spin–orbit coupling": 0.65}, "below_the_conduction_band_eV": {"HSE06": 1.23, "screened hybrid": 1.45, "r²SCAN+rVV10": 0.96, "rev-vdW-DF2": 0.98, "r²SCAN+rVV10 with spin–orbit coupling": 0.95}}], "agreement_of_the_methods": "HSE06, r²SCAN+rVV10 and rev-vdW-DF2 agree on the sign of the formation energy from the elements, and span 0.05 eV, or 3% of the largest. HSE06, screened hybrid, r²SCAN+rVV10 and rev-vdW-DF2 agree on its charge at mid-gap. From the vacuum, the 4 functionals' (+1/0) levels span 0.15 eV, or 7% of HSE06's gap. From the vacuum, the 4 functionals' (0/-1) levels span 0.05 eV, or 2% of HSE06's gap.", "states": [{"charge": 1, "method": "HSE06", "net_spin_μB": 0, "structure": "One P lies 0.19 Å inwards from a site of S, with 3 Mo at 2.32 Å.", "Bader_charges_e": ["P -0.35"], "one_electron_levels_in_the_gap_eV": {"HSE06": ["0.48: empty, 44% on Mo, 28% on P, 21% on S, 8% on Se"], "r²SCAN+rVV10 with spin–orbit coupling": ["0.12 (×2): empty"]}, "charge_correction_eV": 0.76, "nearest_atoms": ["P 0.00 0.00 1.46", "Mo 1.66 0.96 0.16", "Mo 0.00 -1.92 0.16", "Mo -1.66 0.96 0.16", "Se 0.00 0.00 -1.49", "S -1.63 2.85 1.64", "S 1.65 -2.84 1.64", "S 3.28 -0.01 1.64", "S 1.63 2.85 1.64", "S -3.28 -0.01 1.64", "S -1.65 -2.84 1.64"]}, {"charge": 0, "method": "HSE06", "net_spin_μB": 1, "structure": "One P lies 0.08 Å inwards from a site of S, with 3 Mo at 2.37 Å.", "largest_moments_μB": ["P 0.43", "Mo 0.08", "Mo 0.08", "Mo 0.08"], "Bader_charges_e": ["P -0.39"], "one_electron_levels_in_the_gap_eV": {"HSE06": ["0.88: down, empty, 39% on Mo, 36% on P, 18% on S, 8% on Se"], "r²SCAN+rVV10 with spin–orbit coupling": ["0.42: empty"]}, "nearest_atoms": ["P 0.00 0.00 1.53", "Mo 0.00 -1.89 0.10", "Mo 1.64 0.95 0.10", "Mo -1.64 0.95 0.10", "Se 0.00 0.00 -1.56", "S -1.61 2.81 1.61", "S 1.63 -2.80 1.61", "S 3.24 -0.01 1.61", "S -3.24 -0.01 1.61", "S -1.63 -2.80 1.61", "S 1.61 2.81 1.61"]}, {"charge": -1, "method": "HSE06", "net_spin_μB": 0, "structure": "One P lies 0.06 Å outwards from a site of S, with 3 Mo at 2.43 Å.", "Bader_charges_e": ["P -0.46"], "one_electron_levels_in_the_gap_eV": {"HSE06": ["0.21: filled, 46% on Mo, 29% on P, 19% on S, 7% on Se"], "r²SCAN+rVV10 with spin–orbit coupling": ["0.23 (×2): filled"]}, "charge_correction_eV": 0.75, "nearest_atoms": ["P 0.00 0.00 1.64", "Mo 1.60 0.92 0.06", "Mo 0.00 -1.85 0.06", "Mo -1.60 0.92 0.06", "S -3.20 0.00 1.58", "S -1.60 2.77 1.58", "S 1.60 -2.77 1.58", "S 3.20 0.00 1.58", "S 1.60 2.77 1.59", "S -1.60 -2.77 1.58", "Se 0.00 0.00 -1.63"]}], "run_times": ["r²SCAN+rVV10 single point in our DFT code (48 atoms): 18 s on 4 vCPUs (AMD EPYC).", "r²SCAN+rVV10 rough relaxations of the search, up to eight in turn, in our DFT code, 14 runs (48 atoms): 63 to 2,223 s each on 4 vCPUs (AMD EPYC, Intel Xeon).", "relaxations with a learned potential, and not DFT (48 atoms): 9 s on one shared H100.", "relaxations with the learned potential PET-MAD, and not DFT (48 atoms): 57 s on 16 vCPUs (Intel Xeon).", "r²SCAN+rVV10 single point in our DFT code, 5 runs (108 atoms): 32 to 154 s each on 16 vCPUs (AMD EPYC, Intel Xeon).", "r²SCAN+rVV10 relaxation in our DFT code, 7 runs (108 atoms): 49 to 650 s each on 16 vCPUs (AMD EPYC, Intel Xeon).", "HSE06 single point in our DFT code (108 atoms): 18 s on one H200.", "HSE06 relaxation in our DFT code, 6 runs (108 atoms): 12 to 26 s each on one H100.", "HSE06 search for a lower electronic state in our DFT code, 3 runs (108 atoms): 37 to 55 s each on one H100.", "r²SCAN+rVV10 search for a lower electronic state in our DFT code, 3 runs (108 atoms): 306 to 381 s each on 16 vCPUs (AMD EPYC, Intel Xeon).", "screened hybrid single point in our DFT code (108 atoms): 24 s on one H200.", "screened hybrid single point with a search for a lower electronic state in our DFT code, 3 runs (108 atoms): 40 to 80 s each on one H100.", "rev-vdW-DF2 single point in our DFT code (108 atoms): 30 s on 16 vCPUs (AMD EPYC).", "rev-vdW-DF2 relaxation with a search for a lower electronic state in our DFT code, 3 runs (108 atoms): 68 to 232 s each on 16 vCPUs (AMD EPYC, Intel Xeon).", "r²SCAN+rVV10 spin–orbit single point in our DFT code (108 atoms): 14 s on one H200.", "r²SCAN+rVV10 spin–orbit single point with a search for a lower electronic state in our DFT code, 3 runs (108 atoms): 19 to 33 s each on one H100."]}